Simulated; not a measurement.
{"formula": "Ru6GaAl5", "space_group": "Immm", "property": "electric field gradients and quadrupole couplings", "method": {"name": "r²SCAN", "program": "dft", "known_error": "In our tests on 74 crystals, 83 quadrupole couplings of various elements lay typically 10% from the measured ones, and within 25% four times in five, though small ones can be far off."}, "notes": ["The gradients are for atoms at rest. Vzz is the tensor's principal value of largest size. A coupling is the size of eQVzz/h, for the isotope's tabulated quadrupole moment Q (Stone, IAEA, INDC(NDS)-0833, 2021). A site's number counts its element's sites in the structure's order."], "caution": "Some of these results are doubtful; see the notes after them.", "values": {"sites": {"Ru1": {"Vzz_1e21_V_per_m2": null}, "Ru2": {"Vzz_1e21_V_per_m2": null}, "Ga": {"Vzz_1e21_V_per_m2": 0.19, "asymmetry": 0.33, "isotope": "69Ga", "quadrupole_coupling_size_MHz": 0.806, "highest_NQR_line_MHz": 0.41}, "Al1": {"Vzz_1e21_V_per_m2": 0.23, "asymmetry": 0.33, "Vzz_axis": "along b", "isotope": "27Al", "quadrupole_coupling_size_MHz": 0.829, "highest_NQR_line_MHz": 0.244}, "Al2": {"Vzz_1e21_V_per_m2": -0.11, "asymmetry": 0.3, "Vzz_axis": "along b", "isotope": "27Al", "quadrupole_coupling_size_MHz": 0.406, "highest_NQR_line_MHz": 0.12}, "Al3": {"Vzz_1e21_V_per_m2": -0.03}}}, "structure": {"cell": {"a": 4.221, "b": 5.969, "c": 12.662}, "sites": [["Ru", "4g", 0, 0.2483, 0], ["Ru", "8l", 0, 0.2508, 0.3338], ["Ga", "2b", 0, 0.5, 0.5], ["Al", "2c", 0.5, 0.5, 0], ["Al", "4i", 0, 0, 0.1688], ["Al", "4j", 0.5, 0, 0.3336]], "relaxed_in": "r²SCAN", "starting_structure": "a calculated one from the Alexandria database"}, "ground_state": {"method": "r²SCAN", "program": "dft", "energy_above_hull_meV_per_atom": 0, "magnetic_order": "none"}, "notes_on_the_results": {"notes": ["In 10²¹ V/m², Vzz comes out as −0.66 (asymmetry 0.28) at Ru1 and +0.55 (asymmetry 0.12) at Ru2. That isn't given as a value, since it changes much with the k-points.", "At Al2, a coarser mesh of k-points changes the gradient by 6%.", "By Löwdin's projections, Al1's p orbital along the axis of Vzz holds 0.70 electrons, and the two across it 0.71 each on average; Al2's p orbital along the axis of Vzz holds 0.71 electrons, and the two across it 0.70 each on average; Al3's p orbital along the axis of Vzz holds 0.71 electrons, and the two across it 0.70 each on average. These counts move charge from anions to cations, so they compare only between sites with like neighbours, and to about 0.03 electron. In our tests an imbalance of under 0.2 electron followed the gradient poorly.", "At Ga, a coarser mesh of k-points may change the gradient by up to a quarter, or by 0.04 × 10²¹ V/m² where it is small.", "At Al3 the asymmetry comes out as 0.78, with Vzz along b, and 27Al's coupling and highest NQR line as 0.093 and 0.026 MHz. Only Vzz is given as a value, and it shows only that the gradient is near zero, since in a metal so small a one may be mostly the k-mesh's noise."]}, "run_times": {"this_property": ["r²SCAN single point with electric field gradients (12 atoms, 1,125 k-points): 11 s on 16 vCPUs (AMD EPYC).", "r²SCAN single point with electric field gradients (12 atoms, 540 k-points): 16 s on 4 vCPUs (AMD EPYC).", "r²SCAN single point (12 atoms, 540 k-points): 26 s on 4 vCPUs (AMD EPYC).", "Together these used 5.7 vCPU-minutes."]}}